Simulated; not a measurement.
{"material": "amorphous In₆₈Zn₃₂ oxide", "family": "amorphous oxide semiconductors", "design": {"base": "In", "second": "Zn", "second_percent": 32, "third": null, "third_percent": 0, "fourth": null, "fourth_percent": 0}, "nominal_atomic_percent": {"In": 29.06, "O": 57.26, "Zn": 13.68}, "method": "The learned potential PET-MAD-S 1.6 cooled 6 melts of about 102 atoms (starting temperature 3100 to 3400 K) at 69 to 210 K/ps, with its pressure corrected to DFT's, to 45% of their starting temperature, and then to 300 K in a few ps. r²SCAN+rVV10 then relaxed each glass's atoms and volume at 0 K. Springs kept the hot anions from pairing. So fast a quench leaves more disorder than a real glass has, and the composition may really crystallise or unmix. VASP then calculated the cells in r²SCAN+rVV10 at one k-point, without spin. A cell counts as relaxed if no force is over 0.15 eV/Å. A learned potential proposes how the ions follow a strain or a field, and directions in which it slides are pinned. That can leave one cell's modulus a fifth too high. The moduli are Voigt's averages, an upper bound. Neighbours are counted within 1.32 times the cation's usual distance to its three nearest anions, and their means are over the cations. The mean bond length averages each kind of bond's median. The formation energy is from the elements' crystals and molecules, whose runs had their own cutoff and k-meshes, with no correction. The electrons' responses are plain r²SCAN's. ε∞ is from our DFT code, by perturbation theory on a 3×3×3 mesh, with the cells as VASP had relaxed them. The ions' part of κ is VASP's, with Born charges from a finite field at one k-point. The spectrum is VASP's, of independent electrons on a 3×3×3 mesh, with the empty bands raised by HSE06's shift. Tauc's line is fitted where α is 30,000 to 200,000 per cm, and no gap is given where it ends well below the cells' lowest transitions. The index is at 633 nm, from our DFT code's ε∞, with that spectrum's dispersion.", "check_against_measurements": {"summary": "Against measurements on dense films and bulk glasses of oxides and oxynitrides, this method's mean error, and its root-mean-square error in a change, were: density 1% low and 5% (45 cases); Young's modulus 18% low and 21% (29 cases); index 1% high and 3% (34 cases); dielectric constant κ 3% low and 37% (76 cases); Tauc gap 13% low and 23% (31 cases, and 1 with no value). Over amorphous materials of all sorts, they were 1% high and 2% for 50 bond lengths, and 1% high and 13% for 53 coordination numbers. No formation energy or thermal conductivity was compared. Those cases had ε∞ from VASP's finite field at one k-point, so the index and κ with our DFT code's ε∞ haven't been compared with measurements.", "properties": {"density": {"bar": "met", "least_change_taken_as_resolved": "12%"}, "Young's modulus": {"bar": "missed, with an error in a change of 21% (23% among films), against a bar of 11% and 64% for predicting no change", "least_change_taken_as_resolved": "26%"}, "refractive index": {"bar": "missed, with an error in a change of 4.1% among films, against a bar of 3.5% and 19% for predicting no change", "least_change_taken_as_resolved": "7%"}, "dielectric constant κ": {"bar": "missed, with an error in a change of 37% (45% among films), against a bar of 15% and 90% for predicting no change", "least_change_taken_as_resolved": "57%"}, "mean bond length": {"bar": "missed, with an error in a change of 2.7% among films, against a bar of 2% and 22% for predicting no change", "least_change_taken_as_resolved": "4%"}, "mean coordination number": {"bar": "missed, with an error in a change of 13% (15% among films), against a bar of 10% and 69% for predicting no change", "least_change_taken_as_resolved": "17%"}}}, "density_g_per_cm3": {"mean": 6.583, "standard_error": 0.035, "cells": 6}, "youngs_modulus_gpa": {"mean": 107.55, "standard_error": 2.72, "cells": 6}, "refractive_index": {"mean": 2.221, "standard_error": 0.009, "cells": 4}, "static_dielectric_constant": {"mean": 14.853, "standard_error": 0.311, "cells": 4}, "mean_coordination": {"mean": 5.149, "standard_error": 0.054, "cells": 6}, "mean_bond_length_angstrom": {"mean": 2.115, "standard_error": 0.004, "cells": 6}, "formation_energy_ev_per_atom": {"mean": -1.71, "standard_error": 0.002, "cells": 6}, "reuss_lower_bound_on_youngs_modulus_gpa": 99.793, "neighbours": {"In": {"O": {"number": 5.522, "median_distance_angstrom": 2.157}}, "O": {"In": {"number": 2.801, "median_distance_angstrom": 2.157}, "Zn": {"number": 1.043, "median_distance_angstrom": 2.003}}, "Zn": {"O": {"number": 4.357, "median_distance_angstrom": 2.003}}}, "notes_on_the_results": {"remarks": ["1 of the 6 melts showed Bragg peaks at first, and ended amorphous only when cooled again, faster.", "HSE06's highest filled and lowest empty levels at Γ, which may be a defect's, lie 2.11, 1.71, 1.92, 2.05 eV apart in the cells. It puts the six levels on each side of the gap 1.14 eV further apart, on average, than r²SCAN does.", "No Tauc gap is given, since the fitted line ends below the cells' lowest transitions.", "The cells' own indices are 2.223, 2.205, 2.247, 2.208, and those cells' mean density is 6.580 g/cm³.", "These cells' mean spectrum absorbs at the index's wavelength (α is about 4,000 cm⁻¹), so that figure is the real part."]}, "run_times": ["r²SCAN response to a field in our DFT code, 4 runs (103 atoms): 30 to 35 s each on one H100."]}